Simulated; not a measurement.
{"formula": "Sc5SiO5", "space_group": "C2/m", "property": "vacancy", "of": {"defect": "O vacancy", "charge": 0}, "method": {"name": "r²SCAN supercell, relaxed in a fixed cell", "program": "dft", "known_error": "In 25 pure metals the vacancy's energy was 0.3 eV from the measured one on average and up to 1.1 eV off, and O's in twelve oxides 0.8 eV and up to 1.9; no alloy or metallic compound was checked, and of magnetic compounds only two oxides, whose O vacancies were 0.3 and 0.9 eV too high."}, "notes": ["An element's sites are numbered in the order in which the structure lists them."], "caution": "The crystal's structure or ground state is in some doubt; see the notes after the results.", "structure": {"cell": {"a": 11.006, "b": 4.728, "c": 6.757, "beta": 116.22}, "sites": [["Sc", "2a", 0, 0, 0], ["Sc", "4i", 0.2799, 0, 0.6656], ["Sc", "4i", 0.3526, 0, 0.2025], ["Si", "2b", 0, 0.5, 0], ["O", "2d", 0, 0.5, 0.5], ["O", "4i", 0.1722, 0, 0.8433], ["O", "4i", 0.2025, 0, 0.3225]], "relaxed_in": "r²SCAN", "starting_structure": "a guess, made by putting other elements into a known structure and scaling its cell"}, "values": {"formation_energy_with_its_atom_put_in_its_element_eV": null, "element_as": null, "change_of_net_moment_muB": null}, "ground_state": {"method": "r²SCAN", "program": "dft", "energy_above_hull_meV_per_atom": 429, "magnetic_order": "none"}, "notes_on_the_results": {"notes": ["Its energy isn't settled. It moves atoms over 5.1 Å away by up to 2.5 Å, so the whole supercell is changing its structure. The crystal itself has a lower form, into which the defect lets it relax. With the atom put back, the supercell of 66 atoms relaxes to 98 meV per atom under the crystal, or 6.50 eV in all. There Sc has moved furthest, by 2.43 Å, and to within 0.1 Å the space group is Cm. In a supercell of 66 atoms that repeats every 9.7 Å, the calculation gave 4.98 eV for the vacancy on O2, against O₂ molecules. The vacancy is set against the supercell relaxed without it, which lies 6.50 eV under the undistorted crystal. A lone vacancy's energy in this crystal may be very different, so nothing here counts as a value. A learned potential (PET-OMat) finds the crystal itself ready to distort, as DFT does, so DFT started from the undistorted crystal. Other minima weren't looked for, and one may be lower.", "The remaining notes are on the crystal's structure and ground state.", "The crystal's relaxation moved far from the starting structure."]}, "run_times": {"this_property": ["The learned potential PET-OMat, relaxations of a supercell with a vacancy (65 atoms, 3 defect positions): 1.7 min on 16 vCPUs (AMD EPYC).", "r²SCAN relaxation in a fixed cell, 5 runs (18 k-points): from 6.2 min (65 atoms, 11 steps) to 31 min (65 atoms, 41 steps) on 16 vCPUs, summing to 85 min.", "r²SCAN single point, 9 runs: from 49 s (11 atoms, 960 k-points) to 24 min (65 atoms, 160 k-points, spin-polarised) on 16 vCPUs (AMD EPYC), summing to 45 min.", "r²SCAN single point (11 atoms, 108 k-points): 11 s on 4 vCPUs (Intel Xeon).", "Together these used 35 vCPU-hours.", "Its runs, timed or not, include those on the perfect crystal, but not any shared ones behind its element's energy."]}}